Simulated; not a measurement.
{"formula": "K2Zn(CN)4", "space_group": "Fd-3m", "property": "the elastic constants, and the bulk, shear and Young's moduli", "method": {"name": "small strains, starting from the crystal as relaxed in r²SCAN", "program": "our DFT code", "run_in": "r²SCAN", "as_run": ["Our DFT code strained the relaxed crystal, in r²SCAN."], "in_general": "The cell is strained slightly along each independent direction, its atoms are relaxed, and the elastic constants are read from the stresses, in the ground state's own method and magnetic order. The moduli are Hill's means for a dense polycrystal at 0 K. They say how a perfect crystal gives at first, and nothing of when it yields or breaks. Our DFT code, VASP or ABINIT gives the forces and stresses, and our own scripts fit the constants to them. Outside our DFT code they also relax the atoms, and they correct VASP's stress for its cutoff."}, "notes": ["Our DFT code strained the relaxed crystal, in r²SCAN."], "structure": {"origin_choice": 2, "cell": {"a": 12.507}, "sites": [["K", "16c", 0, 0, 0], ["Zn", "8b", 0.375, 0.375, 0.375], ["C", "32e", 0.2829, 0.2829, 0.2829], ["N", "32e", 0.2293, 0.2293, 0.2293]], "relaxed_in": "r²SCAN", "starting_structure": "a calculated one from the Materials Project"}, "values": {"bulk_modulus_in_GPa": 19, "shear_modulus_in_GPa": 4, "Young's_modulus_in_GPa": 12}, "notes_on_the_results": {"notes": ["Elastic constants in GPa (atoms relaxed under strains of about 1%): C₁₁ = 26.7, C₁₂ = 15.0, C₄₄ = 3.5.", "A polycrystal, by Hill's mean: bulk modulus 18.9 GPa, shear modulus 4.3 GPa, Young's modulus 12.0 GPa, Poisson's ratio 0.39."]}, "run_times": {"this_calculation": ["Our DFT code, r²SCAN relaxation in a fixed cell for the elastic constants, 3 runs (22 atoms, 4×4×4 k-mesh): from 4 s (1 step) to 36 s (5 steps) on 16 vCPUs, summing to 68 s."]}}